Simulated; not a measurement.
{"formula": "AuAlTe", "space_group": "C2/m", "property": "Seebeck coefficient against doping and temperature", "of": {"carriers": "electrons"}, "method": {"name": "Boltzmann equation at a constant relaxation time, on HSE06's bands with spin–orbit coupling, as our own script fitted them to its levels and r²SCAN's", "program": "The DFT code and BoltzTraP2 26.3.1", "known_error": "In our tests on five undoped semimetals at 300 K, it had the wrong sign in two, and missed the measured coefficients by 8 to 79 μV/K, while it gave another, Fe₂VAl, a false gap of about 1 eV. In later tests with the DFT code on ScAs and WSi₂, whose bands overlap by over 1 eV, it had the right signs, and missed their small coefficients by up to 7 μV/K. Our only test on a doped crystal whose bands overlap by over 0.1 eV in r²SCAN was Cu₃SbSe₄, which is really a semiconductor, and there it missed measured coefficients by up to 370 μV/K."}, "notes": ["BoltzTraP2 interpolated the bands from 617 k-points that symmetry leaves distinct, and misses further points near the edges by about 10 meV.", "Each mass is that of one parabolic band with as many electrons and the same conductivity or Seebeck coefficient. Those are of the electrons alone, and count the undoped crystal's own among them.", "The values without an axis are for grains of all orientations side by side. In so low a symmetry the axes are the conductivity's principal ones, which are found anew at each doping and temperature.", "While one sign of carrier conducts, the coefficient depends on how the relaxation time changes with energy, and not on its length. The second set of values has scattering in proportion to the density of states, which in doped crystals missed measurements by more, nearly always falling short, and sometimes had the wrong sign. Among undoped semimetals it had the measured sign in CoSi, NbP, NbAs, TaAs and ScAs, but on r²SCAN's bands not in Fe₂VAl.", "Doping only moves the Fermi level in the static crystal's bands, which is crude at 10²¹ per cm³. Phonon drag and polarons are left out, and whether the crystal can be so doped or so heated isn't calculated."], "caution": "Some of these results are doubtful; see the notes after them.", "values": {"net_doping_per_cm3": [1e+18, 1e+19, 1e+20, 1e+21], "seebeck_coefficient_microvolt_per_K": {"300 K": [-9, -9, -13, -26], "600 K": [-15, -16, -23, -50], "900 K": [-16, -17, -28, -68]}, "seebeck_coefficient_with_scattering_by_density_of_states_microvolt_per_K": {"300 K": [8, 8, 6, 2], "600 K": [24, 24, 21, 10], "900 K": [37, 37, 35, 15]}, "seebeck_coefficient_by_axis_microvolt_per_K": {"best conducting": {"300 K": [-1, -1, -5, -26], "600 K": [0, -1, -8, -50], "900 K": [6, 5, -6, -71]}, "second": {"300 K": [5, 3, -19, -23], "600 K": [13, 11, -24, -44], "900 K": [22, 21, -8, -59]}, "third": {"300 K": [-44, -42, -16, -32], "600 K": [-83, -80, -43, -58], "900 K": [-117, -115, -87, -74]}}, "conductivity_over_relaxation_time_1e18_per_ohm_m_s": {"300 K": [46, 46, 49, 86], "600 K": [49, 49, 51, 86], "900 K": [53, 54, 55, 87]}, "conductivity_over_relaxation_time_by_axis_1e18_per_ohm_m_s": {"best conducting": {"300 K": [54, 54, 55, 130], "600 K": [57, 57, 58, 120], "900 K": [63, 63, 63, 110]}, "second": {"300 K": [52, 52, 53, 86], "600 K": [55, 55, 55, 86], "900 K": [60, 60, 59, 88]}, "third": {"300 K": [33, 33, 38, 46], "600 K": [35, 35, 40, 51], "900 K": [37, 38, 43, 59]}}, "undoped_seebeck_coefficient_microvolt_per_K": {"300 K": -9, "600 K": -15, "900 K": -16}, "undoped_seebeck_coefficient_with_scattering_by_density_of_states_microvolt_per_K": {"300 K": 8, "600 K": 24, "900 K": 37}, "undoped_seebeck_coefficient_by_axis_microvolt_per_K": {"best conducting": {"300 K": -1, "600 K": 0, "900 K": 6}, "second": {"300 K": 5, "600 K": 13, "900 K": 23}, "third": {"300 K": -44, "600 K": -83, "900 K": -117}}, "undoped_conductivity_over_relaxation_time_1e18_per_ohm_m_s": {"300 K": 46, "600 K": 49, "900 K": 53}, "undoped_conductivity_over_relaxation_time_by_axis_1e18_per_ohm_m_s": {"best conducting": {"300 K": 54, "600 K": 57, "900 K": 63}, "second": {"300 K": 52, "600 K": 55, "900 K": 60}, "third": {"300 K": 33, "600 K": 34, "900 K": 37}}, "undoped_carriers_of_each_sign_per_cm3": {"300 K": 2e+20, "600 K": 2.2e+20, "900 K": 2.6e+20}, "fermi_level_above_the_conduction_band_bottom_eV": {"300 K": [0.18, 0.18, 0.22, 0.41], "600 K": [0.17, 0.18, 0.21, 0.4], "900 K": [0.16, 0.16, 0.19, 0.38]}, "conductivity_mass_in_electron_masses": {"300 K": [0.29, 0.29, 0.29, 0.36], "600 K": [0.3, 0.3, 0.31, 0.38], "900 K": [0.32, 0.32, 0.33, 0.39]}, "seebeck_mass_in_electron_masses": {"300 K": [0.71, 0.71, 0.74, 1.2], "600 K": [0.77, 0.78, 0.81, 1.2], "900 K": [0.88, 0.88, 0.91, 1.2]}, "highest_power_factor_over_relaxation_time_1e10_W_per_m_K2_s": {"300 K": 5.8, "600 K": 21, "900 K": 40}, "doping_at_that_power_factor_per_cm3": {"300 K": 1e+21, "600 K": 1e+21, "900 K": 1e+21}, "seebeck_coefficient_at_that_power_factor_microvolt_per_K": {"300 K": -26, "600 K": -50, "900 K": -68}, "overlap_of_these_bands_eV": 0.52}, "structure": {"cell": {"a": 11.19, "b": 4.342, "c": 6.72, "beta": 116.63}, "sites": [["Au", "4i", 0.071, 0, 0.3308], ["Al", "4i", 0.3225, 0, 0.4783], ["Te", "4i", 0.3934, 0, 0.15]], "relaxed_in": "r²SCAN+rVV10", "starting_structure": "a calculated one from the Alexandria database"}, "ground_state": {"method": "r²SCAN+rVV10", "program": "dft", "energy_above_hull_meV_per_atom": 59, "magnetic_order": "none"}, "notes_on_the_results": {"notes": ["The bands are r²SCAN's, corrected by a fit to HSE06's own levels at 55 k-points. Near the edges the fit misses a point that is left out of it by about 3 meV, on average.", "The bands have an overlap of 0.52 eV, against an overlap of 0.49 eV in r²SCAN with spin–orbit coupling. A narrow gap or an overlap can change much with the method, and these results with it. HSE06 was made self-consistent on a thin k-mesh, which can widen a narrow gap by about 0.05 eV.", "Within 0.3 eV of their bottom, the conduction bands have minima at a point near k = (0.08, 0.46, 0.02) (2 valleys), at the zone-boundary point k = (0, 0, 0.5) (one valley, 0.12 eV higher) and at a point near k = (0.03, 0.22, 0.45) (2 valleys, 0.30 eV higher). Here k is in the reciprocal axes of the conventional cell. Valleys with a barrier of under 15 meV between them count as one.", "If the real crystal has a gap, even HSE06 may leave it too narrow or closed, since the structure was relaxed without one, which can move the bonds that set it.", "The undoped crystal's own electrons and holes change the coefficient by 10 μV/K or more up to 10²⁰ per cm³ at 300 K, up to 10²¹ at 600 K and up to 10²¹ at 900 K, and the second set's often at heavier doping and lower temperature too. Those values hang on the overlap, and on giving electrons and holes the same relaxation time.", "The undoped values hang on the overlap, and the coefficient above all on the assumption that electrons and holes have the same relaxation time. At 300, 600 and 900 K the two sets disagree even in its sign, so the bands alone don't settle it.", "The highest power factor is sought among the dopings of 10¹⁷ to 10²¹ per cm³ that give the coefficient the carriers' own sign, and leave the Fermi level within 0.5 eV of the overlap. At 300, 600 and 900 K it is still rising at one of those limits. At 300, 600 and 900 K its coefficient is under 100 μV/K in size, so the carriers' own conduction of heat would leave a poor thermoelectric."]}, "run_times": {"this_property": ["r²SCAN single point, 2 runs (6 atoms): 11 s (72 k-points) and 39 s (576 k-points) on 4 vCPUs (Intel Xeon).", "r²SCAN single point with band energies, 2 runs (6 atoms, 360 k-points): 20 s (bands at 424 k-points) and 25 s (bands at 1,447 k-points) on 16 vCPUs (Intel Xeon).", "r²SCAN single point with band energies, 2 runs (6 atoms, 360 k-points): 28 s (bands at 10 k-points) and 36 s (bands at 50 k-points) on 4 vCPUs (Intel Xeon).", "r²SCAN+SOC single point with band energies, 8 runs (6 atoms, 384 k-points): from 20 s (bands at 13 k-points) to 67 s (bands at 151 k-points) on 16 vCPUs (Intel Xeon), summing to 5.6 min.", "Gaussian-process model of a hybrid's correction to the bands, 3 runs: 1 s each on 4 vCPUs (AMD EPYC), summing to 3 s.", "HSE06+SOC single point with band energies, 2 runs (6 atoms, 36 k-points, light settings): 53 s (bands at 23 k-points) and 1.9 min (bands at 19 k-points) on 16 vCPUs (Intel Xeon).", "BoltzTraP2, band interpolation and Boltzmann transport (6 atoms, 5 bands, 617 irreducible k-points): 6 s on 4 vCPUs (AMD EPYC).", "BoltzTraP2, band interpolation and search for valleys (6 atoms, 5 bands, 617 irreducible k-points): 5 s on 4 vCPUs (AMD EPYC).", "Together these used 2.6 vCPU-hours."]}}